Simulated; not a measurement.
{"fragment": "CH2C(O)CO", "formula": "C3H2O2", "face": "Cu(111)", "about": "Part of a network of reactions for the thermal atomic layer deposition of Cu on itself. The slab was cut from the crystal at rev-vdW-DF2's lattice (a = 3.608 Å), and is 6.2 Å thick, with its lowest 50% of atoms held. In rev-vdW-DF2's tests of this slab with Cl, CO and an adatom, a finer k-mesh than the energies' moved an energy of adsorption by up to 0.02 eV (1.4%), a wider cell (where the site was the same) by 0.03 eV (2.2%), and more held layers by 0.04 eV (3.0%), where the percentages are of those energies' mean size.", "method": "Plane-wave PAW DFT. rev-vdW-DF2 made the structures and vibrations, from starts that learned potentials proposed, and r²SCAN+rVV10, optB88-vdW and RPBE are single points on those structures. optB88-vdW is close kin to rev-vdW-DF2, so their agreement shows little, and RPBE has no dispersion, so it binds large fragments too weakly. A star marks what is adsorbed. Each fragment is alone in its cell on a clean face, where a film that grows is crowded and rough. Energies are electronic, with no zero-point energy unless they say so. The slab is Cu64, with its lowest 32 atoms held, in a cell of 0.90 nm² by 25 Å, with a dipole correction. Its k-mesh is 2×2 shifted for structures and 4×4 shifted for energies, which are extrapolated from a Gaussian smearing of 0.2 eV. Each energy had a search for lower electronic states. rev-vdW-DF2's also tested for a magnet, and the other methods have spin only where it found one. Free molecules and solids were relaxed in rev-vdW-DF2 too, in cells and meshes of their own, and each method has one cutoff for them and the slab. Atoms count as bonded within 1.22 times the sum of their covalent radii plus 0.1 Å, and hollows of different stacking aren't told apart. Wavenumbers are with the slab held still, so by the reduced mass the stretch of a bond to one of its atoms is too low, by up to about half where that atom is much the lighter.", "search": "The learned potential PET-MAD relaxed 112 starts, which were made by docking it at random sites. It then tried 96 changes to the lowest. Another learned potential relaxed 144 more starts. DFT relaxed 5 of the proposed structures.", "known_errors": ["Against 9 binding energies of H, O and small molecules on Ru, Rh and Ir, derived from measurements, the mean absolute error was 0.33 eV (29% of the mean size) in rev-vdW-DF2, 0.49 (43%) in r²SCAN+rVV10, 0.33 (29%) in optB88-vdW and 0.29 (25%) in RPBE. In rev-vdW-DF2, all of them were too strong. RPBE's error is mostly that of NH₃ and two alkanes, which it binds too weakly or not at all. In rev-vdW-DF2, 7 differences between them of over 0.2 eV (0.61 on average) were 25% off, and 100% had the right sign. So rev-vdW-DF2 missed our pass mark (0.2 eV and 25%, with differences under 50% off and 85% right in sign). Trends between faces are barely tested. No measured case had a halogen, a precursor or a large ligand, or was on Mo or a compound.", "A random 75 early fragments were searched again, about three times as hard and from another seed. In rev-vdW-DF2 that found a state over 0.1 eV lower (3% of a mean formation energy) in 6 of them, by at most 0.8 eV. The larger ones among them had had about 50 to 65 starts on PET-MAD, where later ones have 112."], "first_starts_that_became_something_else_on_PET-MAD": {"cyclo[C(O)C(O)CH2]*": 1}, "formation_energy_eV": {"reaction": "3 CH4(g) + 2 H2O(g) → CH2C(O)CO* + 7 H2(g)", "rev-vdW-DF2": 5.35, "r²SCAN+rVV10": 5.66, "optB88-vdW": 5.18, "RPBE": 6.71, "range": "1.53 eV, 27% of their mean size (0.48 eV without RPBE)", "signs": "agree"}, "in_rev-vdW-DF2": {"bonded": "C to 1 Cu (×2); O to 1 Cu", "bonds_to_the_slab_Å": {"C1–Cu(s)": [2.14], "O5–Cu(s)": [2.02], "C6–Cu(s)": [1.98]}, "own_bonds_Å": {"C1–H2": 1.09, "C1–H3": 1.09, "C1–C4": 1.41, "C4–O5": 1.28, "C4–C6": 1.55, "C6–O7": 1.19}, "bader_charge_e": -0.6, "bader_charges_e": {"C1": -0.16, "H2": 0.05, "H3": 0.06, "C4": 0.74, "O5": -1.1, "C6": 0.85, "O7": -1.05}, "work_function_eV": {"clean": 5.02, "with_it": 5.18}, "d_band_centre_of_the_bonded_atoms_when_clean_eV": -2.44, "largest_move_of_a_slab_atom_Å": 0.15, "wavenumbers_cm-1": "44 66 97 198 212 248 269 341 478 540 632 706 720 825 980 1153 1374 1447 1732 3017 3107", "poses_and_their_eV_above_it_on_the_structures_mesh": [["C to 1 Cu (×2); O to 1 Cu", 0.0], ["O to 2 Cu; C to 1 Cu", 0.21], ["O to 1 Cu (×2); C to 2 Cu", 0.35]], "structure_Å": "C1 0.00 0.00 2.25; H2 -0.96 -0.39 2.59; H3 0.89 -0.56 2.54; C4 0.15 1.39 2.15; O5 1.24 2.05 2.03; C6 -1.14 2.25 2.02; O7 -1.79 2.67 2.93; Cu(s) -0.06 0.11 0.11; Cu(s) 1.32 2.47 0.05; Cu(s) -1.38 2.45 0.07"}, "run_times": ["a search for a fragment's poses with the learned potential PET-MAD (71 atoms): 535 s on 16 vCPUs (AMD EPYC).", "relaxations with a learned potential, and not DFT (71 atoms): 33 s on one shared H100.", "rev-vdW-DF2 relaxation of a slab, 6 runs (64 to 71 atoms): 33 to 214 s each on 16 vCPUs (AMD EPYC, Intel Xeon).", "rev-vdW-DF2 single point on a slab, with a search for lower electronic states, 3 runs (64 to 71 atoms): 22 to 815 s each on 16 vCPUs (AMD EPYC).", "r²SCAN+rVV10 single point on a slab, with a search for lower electronic states, 2 runs (64 to 71 atoms): 210 to 309 s each on 16 vCPUs (AMD EPYC).", "optB88-vdW single point on a slab, with a search for lower electronic states, 2 runs (64 to 71 atoms): 73 to 124 s each on 16 vCPUs (Intel Xeon).", "RPBE single point on a slab, with a search for lower electronic states, 2 runs (64 to 71 atoms): 50 to 58 s each on 16 vCPUs (AMD EPYC).", "rev-vdW-DF2 force constants of an adsorbate by finite differences in the DFT code, 2 runs (71 atoms): 517 to 855 s each on 16 vCPUs (Intel Xeon)."]}